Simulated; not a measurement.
{"formula": "MnRuIrAl", "space_group": "F-43m", "property": "magnetic moments under pressure", "method": {"name": "r²SCAN, from cells of slightly less and more volume with the shape and atoms relaxed, at 0 K", "program": "dft", "known_error": "In our tests of r²SCAN on three strongly magnetic metals, the net moment's fall with pressure was within 12% of the measured one in two of them, but three times too small in YFe₂, and in 29 crystals whose d ln m/d ln V was 1 or more, another meta-GGA found no magnetic order in half, and typically differed by a factor of two in the rest."}, "notes": ["The values leave out spin–orbit coupling.", "The remaining notes are on the crystal's structure and ground state.", "r²SCAN can give a metal moments that are too large, or that the real one lacks, and can choose the wrong order."], "values": {"log_moment_slope_with_log_volume": 0.74, "hydrostatic_bulk_modulus_GPa": 230}, "structure": {"cell": {"a": 5.988}, "sites": [["Mn", "4a", 0, 0, 0], ["Ru", "4c", 0.25, 0.25, 0.25], ["Ir", "4d", 0.75, 0.75, 0.75], ["Al", "4b", 0.5, 0.5, 0.5]], "relaxed_in": "r²SCAN", "starting_structure": "a calculated one from the Alexandria database"}, "ground_state": {"method": "r²SCAN", "program": "dft", "energy_above_hull_meV_per_atom": 0, "magnetic_order": "antiferromagnetic"}, "notes_on_the_results": {"notes": ["With 2% less and more volume (steps of 0.02 in ln V), and the shape and atoms relaxed, in the same magnetic order, the pressure changes by +4.81 and −4.37 GPa, which is a bulk modulus of 230 GPa.", "The integral of the spin density's size, which is 1.05 μB per atom, changes by −1.48% when squeezed and by +1.49% when stretched, so d ln m/d ln V is 0.74."]}, "run_times": {"this_property": ["r²SCAN relaxation in a fixed cell, 5 runs (8 atoms, 864 k-points, spin-polarised): from 14 s (1 step) to 26 s (3 steps) on 16 vCPUs (Intel Xeon), summing to 1.8 min."]}}